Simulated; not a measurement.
{"formula": "Rb7O2I3", "space_group": "Cmmm", "property": "effective masses", "method": {"name": "r²SCAN+rVV10 without spin–orbit coupling or phonons, as the bare bands' conductivity masses, averaged over each edge's carriers at 300 K", "program": "The DFT code and BoltzTraP2 26.3.1"}, "notes": ["A carrier's mass is the harmonic mean over directions.", "The distance to the next band is the least at one k-point, among the states within 0.1 eV of the edge.", "Values are capped at 50 mₑ. A heavier mass is only rough, and the interpolation's noise can make it far too light.", "Coordinates of k are in the reciprocal axes of the conventional cell.", "The remaining notes are on the crystal's structure and ground state.", "The gap in r²SCAN+rVV10 is typically 20 to 30% too narrow, by our tests."], "caution": "Some of these results are doubtful; see the notes after them.", "structure": {"cell": {"a": 5.58, "b": 27.8, "c": 5.444}, "sites": [["Rb", "2a", 0, 0, 0], ["Rb", "4i", 0, 0.1949, 0], ["Rb", "4i", 0, 0.4024, 0], ["Rb", "4j", 0, 0.0981, 0.5], ["O", "4i", 0, 0.1005, 0], ["I", "2c", 0.5, 0, 0.5], ["I", "4j", 0, 0.3103, 0.5]], "relaxed_in": "r²SCAN+rVV10", "starting_structure": "a calculated one from the Alexandria database"}, "values": {"electron_mass_mₑ": 0.35, "electron_masses_by_direction_mₑ": {"along c": 0.3, "along a": 0.36, "along b": 0.39}, "electron_density_of_states_mass_mₑ": 0.34, "effective_density_of_conduction_states_at_300_K_per_cm3": 5e+18, "conduction_bottom_at": "Γ", "distance_to_the_next_conduction_band_eV": 0.53, "hole_mass_mₑ": 1.5, "hole_masses_by_direction_mₑ": {"along c": 0.52, "along a": 7.9, "along b": "over 50"}, "hole_density_of_states_mass_mₑ": 3.3, "effective_density_of_valence_states_at_300_K_per_cm3": 1.5e+20, "valence_top_at": "zone-boundary point k = (0, 1, 0)", "distance_to_the_next_valence_band_eV": 0.02}, "ground_state": {"method": "r²SCAN+rVV10", "program": "dft", "energy_above_hull_meV_per_atom": 9, "magnetic_order": "none"}, "notes_on_the_results": {"notes": ["The valence band comes within 0.02 eV of its top at Γ too.", "Holes, whose edge lies at the zone-boundary point k = (0, 1, 0): 0.52 mₑ along c, 7.91 along a and 140 along b, with a harmonic mean of 1.47. Their band comes within 0.02 eV of that edge at Γ, where the gap counts as direct. Their density-of-states mass, with all bands and valleys, is 3.33 mₑ. At the edge's own wavevector, the next band lies 0.05 eV lower. Among the states within 0.1 eV of the edge, that vertical distance falls to about 0.02 eV.", "The gap of these bands, 1.14 eV, is well under HSE06's with spin–orbit coupling, 1.92, so their edges may be other states than the real ones, or have other shapes.", "The remaining notes are on the crystal's structure and ground state.", "The crystal's strongest bonds, judged by their lengths, formed layers before its relaxation, and now form a three-dimensional network."], "on_the_method": {"known_error": "These bands' gap is far from HSE06's, which our tests don't cover, and a light band's mass can then be off by a factor of two or more."}}, "run_times": {"this_property": ["r²SCAN+rVV10 single point with band energies, 6 runs (12 atoms, 32 k-points): from 4 s (bands at 35 k-points) to 24 s (bands at 320 k-points) on 16 vCPUs (AMD EPYC), summing to 91 s.", "r²SCAN+rVV10 single point with band energies (12 atoms, 32 k-points, bands at 1 k-point): 24 s on 4 vCPUs (Intel Xeon).", "BoltzTraP2, band interpolation and Boltzmann transport (12 atoms, 7 bands, 448 irreducible k-points): 9 s on 4 vCPUs (AMD EPYC).", "Together these used 26 vCPU-minutes."]}}